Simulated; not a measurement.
{"formula": "Cu14InGa", "space_group": "P4/mmm", "property": "relaxed structure and formation energy", "method": {"name": "r²SCAN", "program": "dft", "known_error": "On alloys and other crystals with few anions or none in our tests, it missed measured formation enthalpies by 0.05 eV per atom and volumes by 1.5% on average. Its competing phases and elements may have used any of our builds. Put on one zero, their energies agreed within 0.13 meV per atom in nine of ten, but about one magnetic run in fifty ended in another state."}, "notes": ["A learned potential took the relaxation's first steps, and DFT finished it. No distortion of lower symmetry was looked for, except any that an order of spins or orbitals brings, so the crystal may be unstable against one.", "The hull is built from a list of measured and predicted phases of these elements, in the same method. Most of those were relaxed by a learned potential and then loosely by DFT, which in a few left the potential's cell as it was.", "In our tests the cohesive energies of 22 transition metals missed by 0.4 eV per atom on average, and a compound carries its elements' errors in proportion.", "The states at the Fermi level are averaged over about 0.1 eV.", "A label such as Cu1 counts that element's sites, in the structure's order.", "The formation energy is relative to fcc Cu, tetragonal In and α-Ga.", "Our list of phases has no other structure of this formula, so none was compared."], "values": {"formation_energy_eV_per_atom": -0.007, "energy_above_hull_meV_per_atom": 29, "cohesive_energy_eV_per_atom": 3.74, "band_gap_eV": 0.0, "states_at_fermi_level_per_eV_per_atom": 0.3, "unenhanced_sommerfeld_coefficient_mJ_per_K2_per_mol_of_atoms": 0.7, "density_g_per_cm3": 9.12, "volume_Å3_per_atom": 12.23, "magnetic_order": "none", "dimensions_of_bonding": 3, "is_polar": false, "nearest_neighbours_Å": {"Cu–Cu": 2.49, "Cu–Ga": 2.6, "Cu–In": 2.62}, "neighbours": {"Cu1 and Cu4": "12 Cu at 2.52 to 2.62 Å [cuboctahedron]", "Cu2": "12 Cu (8 at 2.49 and 4 at 2.62 Å) [cuboctahedron]", "Cu3": "2 In at 2.62 Å, 2 Ga at 2.62 Å and 8 Cu at 2.63 Å [cuboctahedron]", "Cu5": "10 Cu at 2.49 to 2.67 Å, 1 Ga at 2.60 Å and 1 In at 2.65 Å [cuboctahedron]", "In": "12 Cu (4 at 2.62 and 8 at 2.65 Å) [cuboctahedron]", "Ga": "12 Cu (8 at 2.60 and 4 at 2.62 Å) [cuboctahedron]"}, "shortest_distances_of_other_pairs_Å": {"In–Ga": 3.7}, "lowest_mixture_of_other_formulas": [{"formula": "Cu", "share_of_atoms": 0.417}, {"formula": "Cu5Ga", "space_group": "P-62m", "share_of_atoms": 0.375, "formation_energy_eV_per_atom": -0.075, "structure_is_by_analogy": true}, {"formula": "Cu7In3", "space_group": "P-1", "share_of_atoms": 0.208, "formation_energy_eV_per_atom": -0.038, "structure_is_from": "the Materials Project"}], "energy_above_that_mixture_meV_per_atom": 29}, "structure": {"cell": {"a": 5.233, "c": 7.144}, "sites": [["Cu", "1a", 0, 0, 0], ["Cu", "1c", 0.5, 0.5, 0], ["Cu", "2e", 0, 0.5, 0.5], ["Cu", "2f", 0, 0.5, 0], ["Cu", "8r", 0.2548, 0.2548, 0.2387], ["In", "1b", 0, 0, 0.5], ["Ga", "1d", 0.5, 0.5, 0.5]], "relaxed_in": "r²SCAN", "before_relaxation": {"source": "a calculated one from the Alexandria database", "space_group": "P4/mmm", "cell": {"a": 5.315, "c": 7.206}, "sites": [["Cu", "1a", 0, 0, 0], ["Cu", "1c", 0.5, 0.5, 0], ["Cu", "2e", 0, 0.5, 0.5], ["Cu", "2f", 0, 0.5, 0], ["Cu", "8r", 0.2548, 0.2548, 0.2382], ["In", "1b", 0, 0, 0.5], ["Ga", "1d", 0.5, 0.5, 0.5]]}}, "notes_on_the_results": {"notes": ["The relaxed crystal is itself among the listed phases, one from Alexandria.", "No lower state came from starting with parallel spins."]}, "run_times": {"relaxation_and_ground_state": ["The learned potential PET-MAD, first guess at the structure, which DFT may not use (16 atoms): 10 s on 4 vCPUs (AMD EPYC).", "r²SCAN single point, 4 runs (16 atoms): from 19 s (245 k-points, light settings) to 34 s (245 k-points, spin-polarised, light settings) on 4 vCPUs (Intel Xeon), summing to 1.9 min.", "r²SCAN single point (16 atoms, 1,134 k-points): 27 s on 16 vCPUs (Intel Xeon).", "r²SCAN relaxation, 2 runs (16 atoms): 18 s (192 k-points, 6 steps) and 62 s (1,134 k-points, 5 steps) on 16 vCPUs (Intel Xeon).", "r²SCAN single point with band energies (16 atoms, 216 k-points, bands at 138 k-points): 50 s on 16 vCPUs (Intel Xeon).", "Together these used 50 vCPU-minutes."]}}